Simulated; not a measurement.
{"formula": "Cs3Sn2I2Cl5", "space_group": "I4/mmm", "property": "Mössbauer parameters", "of": {"nucleus": "119Sn"}, "method": {"name": "r²SCAN+rVV10", "program": "dft", "known_error": "In our tests its isomer shifts missed 27 measured ones by 0.12 mm/s on average, and its splittings were typically a quarter off, and too large for tin(II)."}, "notes": ["The parameters are for atoms at rest. Velocities are for the γ ray of 23.87 keV. The splitting has the sign of eQVzz, for the excited level's tabulated quadrupole moment Q of −132 mb (Stone, IAEA, INDC(NDS)-0833, 2021).", "The isomer shift is against CaSnO₃ or SnO₂, from the density at the nucleus by a straight line that is fitted to the measured shifts of 27 sites. How well it ranks similar crystals hasn't been tested.", "Spin–orbit coupling is left out, which can move the gradients at and beside Sn and I. In our tests it moved some heavy elements' by next to nothing, and Bi's in Bi₂Se₃ by over half.", "The remaining notes are on the crystal's structure and ground state.", "The gap of a halide in r²SCAN+rVV10 is typically 25 to 35% too narrow, by our tests.", "With spin–orbit coupling a gap in r²SCAN+rVV10 is usually too narrow, so it needn't be nearer the real one than the gap without."], "structure": {"cell": {"a": 5.537, "c": 29.621}, "sites": [["Cs", "2a", 0, 0, 0], ["Cs", "4e", 0, 0, 0.171], ["Sn", "4e", 0, 0, 0.4066], ["I", "4e", 0, 0, 0.3001], ["Cl", "2b", 0, 0, 0.5], ["Cl", "8g", 0, 0.5, 0.0882]], "relaxed_in": "r²SCAN+rVV10", "starting_structure": "a calculated one from the Alexandria database"}, "values": {"sites": {"Sn": {"isomer_shift_mm_per_s": 4.17, "quadrupole_splitting_mm_per_s": 0.29, "Vzz_1e21_V_per_m2": -3.49, "asymmetry": 0, "Vzz_axis": "along c (towards a neighbouring Cl)"}}}, "ground_state": {"method": "r²SCAN+rVV10", "program": "dft", "energy_above_hull_meV_per_atom": 8, "magnetic_order": "none"}, "notes_on_the_results": {"notes": ["By Löwdin's projections, Sn's valence shell holds 1.90 s and 1.45 p electrons, of which the p orbital along the axis of Vzz holds 0.52 electrons, and the two across it 0.46 each on average. These counts move charge from anions to cations, so they compare only between sites with like neighbours, and to about 0.03 electron. In our tests an imbalance of under 0.2 electron followed the gradient poorly. In a few test crystals an s electron was worth about +3.6 mm/s of shift, and a p electron −0.4."]}, "run_times": {"this_property": ["r²SCAN+rVV10 single point with electric field gradients (12 atoms, 100 k-points): 34 s on 4 vCPUs (Intel Xeon).", "r²SCAN+rVV10 single point (12 atoms, 100 k-points): 45 s on 4 vCPUs (Intel Xeon).", "Together these used 5.3 vCPU-minutes."]}}